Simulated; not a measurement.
{"formula": "WP4O12", "space_group": "C2/c", "property": "Bader charges", "method": {"name": "r²SCAN+U (U = 3 eV on W), with Bader's analysis of the density", "program": "our DFT code", "known_error": "In our tests on over 100 crystals, our DFT code's and VASP's mean charges of an element differed by 0.01 e in the median, and by about 0.3 e at most, in perchlorates, where our DFT code's match a calculation with all the electrons."}, "notes": ["Sites are numbered by element in the order of the structure's list, and are given only where an element's atoms differ by 0.05 e or more.", "A Bader charge is not an oxidation state: in a salt it's usually smaller, and in an alloy it also counts how the atoms share the space.", "Our own script averages the atoms' charges, and gives any maximum of the density on a bond between two like atoms of a non-metal or metalloid to those atoms.", "The values leave out spin–orbit coupling.", "The remaining notes are on the crystal's structure and ground state.", "The gap in r²SCAN+U may be too narrow, but a U on Mo or W can also open a gap in a crystal that is really a metal.", "The magnetic orders were compared without spin–orbit coupling, which is strong on W, and can change which is lowest.", "r²SCAN+U can choose the wrong magnetic order, or give one to a crystal that really has none."], "values": {"mean_charges_e": {"W": 2.68, "P": 3.87, "O": -1.51}, "charges_of_unlike_sites_e": {"P1": 3.84, "P2": 3.91, "O1": -1.47, "O2": -1.6, "O3": -1.46, "O4": -1.6, "O5": -1.48, "O6": -1.48}, "mean_basin_volumes_Å3": {"W": 11.4, "P": 2.9, "O": 16.1}}, "structure": {"cell": {"a": 11.96, "b": 8.332, "c": 9.968, "beta": 118.09}, "sites": [["W", "4c", 0.25, 0.25, 0], ["P", "8f", -0.0128, 0.2385, 0.0251], ["P", "8f", 0.1798, 0.002, 0.6995], ["O", "8f", 0.0379, 0.3806, 0.4108], ["O", "8f", 0.0536, 0.0956, 0.1508], ["O", "8f", 0.0654, 0.245, 0.9394], ["O", "8f", 0.1428, 0.1495, 0.5875], ["O", "8f", 0.2224, 0.0611, 0.8586], ["O", "8f", 0.2255, 0.4023, 0.8216]], "relaxed_in": "r²SCAN+U (U = 3 eV on W)", "starting_structure": "a calculated one from the Materials Project"}, "ground_state": {"method": "r²SCAN+U", "program": "our DFT code", "energy_above_hull_meV_per_atom": 34, "magnetic_order": "antiferromagnetic"}, "notes_on_the_results": {"notes": ["The remaining notes are on the crystal's structure and ground state.", "Another structure of this formula, one from the Materials Project in space group C2/c too but with its atoms arranged differently, lies 24 meV per atom below the crystal."]}, "run_times": {"this_property": ["Our DFT code, r²SCAN+U single point with Bader charges (34 atoms, 100 k-points, spin-polarised): 74 s on 16 vCPUs (AMD EPYC)."]}}